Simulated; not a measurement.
{"formula": "LuBiO3", "space_group": "C2/c", "property": "point defect", "of": {"defect": "O vacancy", "site": ["O", "8f", 0.1489, 0.0356, 0.8274]}, "method": {"name": "HSE06 supercell at one k-point, with the atoms held where r²SCAN left them after a search in PBEsol, and corrected for its size", "program": "VASP 6.6.1, with our DFT code for the band gap and the permittivities, and pydefect 0.10.1 for the correction", "known_error": "Seven anion vacancies' levels were 0.5 eV from measured ones on average."}, "notes": ["Only the nearest neighbours are listed, so longer bonds may be left out.", "In such a compound of Bi, HSE06's gap may be too wide as well as too narrow, and the levels' depths err with it.", "The remaining notes are on the crystal's structure and ground state.", "With spin–orbit coupling a gap in r²SCAN is usually too narrow, so it needn't be nearer the real one than the gap without."], "caution": "Some of these results are doubtful; see the notes after them.", "values": {"host_band_gap_eV": 4.1, "stable_charges": [2, 0, -2], "further_charges_may_be_stable": true, "transition_levels": [{"charges": "+2/0", "above_valence_band_eV": 2.98, "below_conduction_band_eV": 1.12}, {"charges": "0/-2", "above_valence_band_eV": 3.4, "below_conduction_band_eV": 0.7}]}, "structure": {"cell": {"a": 10.25, "b": 6.096, "c": 10.459, "beta": 108.45}, "sites": [["Lu", "4c", 0.25, 0.25, 0], ["Lu", "4e", 0, 0.2497, 0.25], ["Bi", "8f", 0.1362, 0.1689, 0.6347], ["O", "8f", 0.0774, 0.1713, 0.0792], ["O", "8f", 0.1489, 0.0356, 0.8274], ["O", "8f", 0.1673, 0.4593, 0.368]], "relaxed_in": "r²SCAN", "starting_structure": "a calculated one from the Alexandria database"}, "ground_state": {"method": "r²SCAN", "program": "our DFT code", "energy_above_hull_meV_per_atom": 31, "magnetic_order": "none"}, "notes_on_the_results": {"notes": ["Charges from +2 to −4 were calculated, in a supercell of 60 atoms whose images lie 10.3 Å apart. There, at one mean-value k-point, away from Γ, VASP relaxed 19 defect structures with PBEsol, and then, with r²SCAN, the best at each charge that the defect held. A relaxation stops, often at its first step in the second functional, once it is predicted to gain under 4 meV more in the first or 8 meV in the second, and that gain is counted. One that runs out of steps may have up to 50 meV left. The size correction (after Kumagai and Oba) uses a static permittivity of 14 to 41 by axis. Of three sites it is on the one that is lowest at a charge of +2, by 0.59 and 0.78 eV in PBEsol. Its other charges were started only there, and on another site its levels may differ. Of the six sites that O has, only three were calculated.", "VASP then ran HSE06 on seven of the defect's structures and on the perfect cell, with the atoms held. Those are the states that were stable in r²SCAN or might become so, and the hybrid hasn't tested any other charge. The valence-band top is the perfect cell's highest level, moved by r²SCAN's step from its k-point to the true top, and the gap of 4.1 eV is HSE06's by our DFT code. These values leave out spin–orbit coupling, which narrows the ground state's gap by 0.31 eV.", "The study in r²SCAN has these doubts. A charge more negative than −2 would be unusual for this defect, and isn't counted. Whether a charge more negative than −2 is stable isn't known, since that turns on an energy that this method can't give. The hybrid ran only on its structures, so a level beside a charge of −3 isn't settled here either.", "As the Fermi level rises through the gap, the defect's charge seems to go from +2 to 0, then −2, then −3, then −4. (+2/0) lies 2.98 eV above the valence-band top and 1.12 eV below the conduction-band bottom. It takes more than one electron at once (negative U), and there the charge +1 lies 0.16 eV higher. (0/−2) lies 3.40 eV above the valence-band top and 0.70 eV below the conduction-band bottom. It takes more than one electron at once (negative U), and there the charge −1 lies 0.27 eV higher. (−2/−3) isn't settled, and came out 3.61 eV above the valence-band top and 0.49 eV below the conduction-band bottom. (−3/−4) isn't settled, and came out 3.87 eV above the valence-band top and 0.23 eV below the conduction-band bottom.", "Counting from the valence-band top, the study from r²SCAN's energies, in the same gap, has (+2/0) at 2.92 eV; (0/−2) at 3.30 eV; (−2/−3) at 3.51 eV; (−3/−4) at 3.78 eV. Not all of that study's levels are settled.", "At a charge of +2, its nearest Bi (at first 2.14 Å away) moves about 0.55 Å outwards, and its 2 nearest Lu (at first 2.20 to 2.29 Å away) move about 0.2 Å outwards. At a charge of 0, its nearest Bi (at first 2.14 Å away) moves about 0.4 Å inwards, and its 2 nearest Lu (at first 2.20 to 2.29 Å away) move about 0.1 Å outwards. At a charge of −2, one O atom nearby moves 1.3 Å away from the site, and then has 2 Lu at 2.18 to 2.22 Å and 1 Bi at 2.26 Å. At a charge of −3, with one unpaired electron and 61% of the atoms' spin on one Bi, one O atom nearby moves 1.3 Å away from the site, and then has 2 Lu at 2.20 to 2.34 Å and 1 Bi at 2.25 Å, while one other O atom moves 0.8 Å away from the site. At a charge of −4, one O atom nearby moves 1.0 Å, and then has 2 Lu at 2.21 to 2.26 Å and 1 Bi at 2.43 Å, while 6 other O atoms move 0.5 to 0.9 Å.", "That near the conduction-band bottom, and at so high a charge, (−3/−4) may not lie in the gap at all, given the error of the correction for the cell's size. At a charge of −3 or −4 the defect has more electrons than its kind usually holds. The extra electrons may be trapped on the host's atoms beside it, and no run shows whether they would be lower if trapped far away.", "The remaining notes are on the crystal's structure and ground state.", "The crystal's relaxation began in space group Cc with 20 atoms in the primitive cell, and ended within 0.03 Å of the higher symmetry of space group C2/c.", "Without spin–orbit coupling, a wide gap in r²SCAN of an oxide of Bi is typically within about 10% of the measured edge of absorption."]}, "run_times": {"this_property": ["Our DFT code, r²SCAN single point (20 atoms, 32 k-points): 19 s on 4 vCPUs (Intel Xeon).", "Our DFT code, r²SCAN single point (20 atoms, 120 k-points): 14 s on 16 vCPUs (AMD EPYC).", "Our DFT code, HSE06 single point with band energies (20 atoms, 18 k-points, bands at 4 k-points): 99 s on 16 vCPUs (AMD EPYC).", "Our DFT code, r²SCAN single point with band energies (20 atoms, 64 k-points, bands at 4 k-points): 33 s on 4 vCPUs (Intel Xeon).", "Our DFT code, r²SCAN DFPT Γ-point phonons, permittivity and Born charges with their ground state (20 atoms, 32 k-points, further k-points of its own for the field's response): 71 s on 16 vCPUs (AMD EPYC).", "Our DFT code, r²SCAN DFPT Γ-point phonons with their ground state (20 atoms, 108 k-points): 2.6 min on 16 vCPUs (AMD EPYC).", "pydefect, finite-size charge corrections, 28 runs: 2 to 3 s each on 4 vCPUs (AMD EPYC), summing to 62 s.", "Its runs, timed or not, include those on the perfect crystal, and the semilocal search for the defect's structures."]}}